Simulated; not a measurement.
{"formula": "C14H14BrNO5", "space_group": "P2_1", "property": "relaxed structure and formation energy", "method": {"name": "r²SCAN+rVV10", "program": "dft", "known_error": "On molecular and organic crystals with hydrogen in our tests, none with a Hubbard U, it put 14 formation energies 0.1 eV per atom below their measured enthalpies, and made volumes 5% too small, on average. Its competing phases and elements may have used any of our builds. Put on one zero, their energies agreed within 0.13 meV per atom in nine of ten, but about one magnetic run in fifty ended in another state."}, "notes": ["The hull is built from a list of measured and predicted phases of these elements, in the same method. Most of those were relaxed by a learned potential and then loosely by DFT, which in a few left the potential's cell as it was.", "The formation energy leaves out zero-point energy, which matters with so much hydrogen.", "The cohesive energy is relative to free atoms, and not to free molecules.", "An organic compound can lie far above the hull and still keep, since its bonds change only over high barriers.", "The groups are judged by their atoms' distances, and leave out bonds to metals.", "A label such as C1 counts that element's sites, in the structure's order.", "The formation energy is relative to graphite, H₂ molecules, O₂ molecules, N₂ molecules and solid Br₂.", "Our list of phases has no other structure of this formula, so none was compared."], "caution": "Some of these results are doubtful; see the notes after them.", "structure": {"cell": {"a": 9.898, "b": 6.979, "c": 11.004, "beta": 116.38}, "sites": [["C", "2a", 0.0278, 0.0076, 0.2161], ["C", "2a", 0.0193, 0.5814, 0.5938], ["C", "2a", 0.0477, 0.5, 0.0549], ["C", "2a", 0.1031, 0.9866, 0.0381], ["C", "2a", 0.1238, 0.5135, 0.8762], ["C", "2a", 0.1411, 0.9925, 0.1754], ["C", "2a", 0.1611, 0.513, 0.0141], ["C", "2a", 0.1722, 0.6537, 0.6938], ["C", "2a", 0.2383, 0.5276, 0.8217], ["C", "2a", 0.2776, 0.3315, 0.7823], ["C", "2a", 0.2804, 0.6722, 0.6302], ["C", "2a", 0.326, 0.4769, 0.5997], ["C", "2a", 0.3957, 0.3448, 0.7239], ["C", "2a", 0.4278, 0.1506, 0.6805], ["H", "2a", 0.1506, 0.7959, 0.7241], ["H", "2a", 0.1904, 0.9706, 0.0053], ["H", "2a", 0.1776, 0.2586, 0.7071], ["H", "2a", 0.2286, 0.7579, 0.5379], ["H", "2a", 0.2581, 0.9839, 0.2498], ["H", "2a", 0.2276, 0.4038, 0.5221], ["H", "2a", 0.278, 0.5251, 0.0879], ["H", "2a", 0.3403, 0.596, 0.8974], ["H", "2a", 0.3243, 0.0851, 0.6056], ["H", "2a", 0.3797, 0.7506, 0.7015], ["H", "2a", 0.4086, 0.4915, 0.5594], ["H", "2a", 0.4733, 0.0349, 0.1388], ["H", "2a", 0.48, 0.054, 0.7668], ["H", "2a", 0.5063, 0.1707, 0.6364], ["O", "2a", 0.0289, 0.0838, 0.5281], ["O", "2a", 0.0733, 0.0118, 0.3549], ["O", "2a", 0.3116, 0.0267, 0.8759], ["O", "2a", 0.4143, 0.2624, 0.0141], ["O", "2a", 0.4641, 0.913, 0.177], ["N", "2a", 0.3374, 0.1973, 0.8999], ["Br", "2a", 0.0993, 0.5059, 0.2432]], "relaxed_in": "r²SCAN+rVV10", "before_relaxation": {"source": "a measured one from the Crystallography Open Database", "space_group": "P2_1", "cell": {"a": 9.979, "b": 7.093, "c": 11.038, "beta": 115.73}, "sites": [["C", "2a", 0.0228, 0, 0.2178], ["C", "2a", 0.0237, 0.5778, 0.5917], ["C", "2a", 0.0501, 0.4923, 0.0504], ["C", "2a", 0.0977, 0.9801, 0.0398], ["C", "2a", 0.1265, 0.5054, 0.8724], ["C", "2a", 0.1353, 0.9858, 0.1769], ["C", "2a", 0.1617, 0.5046, 0.0093], ["C", "2a", 0.1751, 0.6478, 0.6916], ["C", "2a", 0.2396, 0.5233, 0.8164], ["C", "2a", 0.2799, 0.3305, 0.7771], ["C", "2a", 0.2816, 0.667, 0.6264], ["C", "2a", 0.3271, 0.4742, 0.595], ["C", "2a", 0.3955, 0.3449, 0.7178], ["C", "2a", 0.4284, 0.1532, 0.6752], ["H", "2a", 0.1609, 0.7765, 0.7211], ["H", "2a", 0.1727, 0.968, 0.0091], ["H", "2a", 0.187, 0.2729, 0.7072], ["H", "2a", 0.2329, 0.7406, 0.5422], ["H", "2a", 0.2364, 0.98, 0.2412], ["H", "2a", 0.2384, 0.4117, 0.5254], ["H", "2a", 0.2626, 0.5124, 0.074], ["H", "2a", 0.3317, 0.5836, 0.8853], ["H", "2a", 0.335, 0.0934, 0.6136], ["H", "2a", 0.3715, 0.7366, 0.6878], ["H", "2a", 0.3999, 0.4924, 0.5573], ["H", "2a", 0.4771, 0.0181, 0.1569], ["H", "2a", 0.4785, 0.0734, 0.7548], ["H", "2a", 0.4929, 0.1692, 0.6297], ["O", "2a", 0.0239, 0.0819, 0.5277], ["O", "2a", 0.0681, 0.0071, 0.3566], ["O", "2a", 0.31, 0.0326, 0.8765], ["O", "2a", 0.4202, 0.266, 0.0082], ["O", "2a", 0.4653, 0.9126, 0.1855], ["N", "2a", 0.3407, 0.2003, 0.8968], ["Br", "2a", 0.0995, 0.4971, 0.2365]]}}, "values": {"formation_energy_eV_per_atom": -0.241, "energy_above_hull_meV_per_atom": 320, "cohesive_energy_eV_per_atom": 4.84, "band_gap_eV": 1.99, "gap_is_direct": true, "least_direct_gap_eV": 1.99, "density_g_per_cm3": 1.74, "volume_Å3_per_atom": 9.73, "magnetic_order": "none", "covalent_groups_of_non_metals_per_formula_unit": {"C14H14BrNO5": 1}, "dimensions_of_bonding": 0, "is_polar": true, "nearest_neighbours_Å": {"H–O": 0.97, "C–H": 1.08, "C–O": 1.21, "O–N": 1.22, "C–C": 1.38, "C–Br": 1.9}, "neighbours": {"C1": "2 C at 1.38 and 1.39 Å and 1 O at 1.39 Å", "C2": "2 O at 1.21 and 1.36 Å (117° apart) and 1 C at 1.51 Å", "C3": "2 C at 1.38 and 1.39 Å (122° apart) and 1 Br at 1.90 Å", "C4, C6 and C7": "1 H at 1.08 Å and 2 C at 1.38 to 1.39 Å (C–C–C 119°)", "C5": "3 C (2 at 1.39 and 1 at 1.50 Å)", "C8 and C9": "1 H at 1.09 to 1.10 Å and 3 C at 1.50 to 1.54 Å", "C10": "1 H at 1.09 Å, 1 N at 1.49 Å and 2 C at 1.54 and 1.57 Å", "C11 and C12": "2 H at 1.09 Å (107° apart) and 2 C at 1.52 to 1.53 Å (C–C–C 111 to 114°)", "C13": "1 O at 1.41 Å and 3 C (1 at 1.52, 1 at 1.53 and 1 at 1.57 Å)", "C14": "3 H at 1.09 Å and 1 C at 1.52 Å", "H1, H2, H3, H4, H5, H6, H7, H8, H9, H10, H11, H13 and H14": "1 C at 1.08 to 1.10 Å", "H12": "1 O at 0.97 Å, facing 1 O at 2.01 Å (O–H···O 159°)", "O1": "1 C at 1.21 Å", "O2": "2 C at 1.36 and 1.39 Å (121° apart)", "O3 and O4": "1 N at 1.22 to 1.23 Å", "O5": "1 H at 0.97 Å and 1 C at 1.41 Å", "N": "2 O at 1.22 and 1.23 Å (124° apart) and 1 C at 1.49 Å", "Br": "1 C at 1.90 Å"}, "lowest_mixture_of_other_formulas": [{"formula": "H2O", "space_group": "R-3", "share_of_atoms": 0.429, "formation_energy_eV_per_atom": -1.067, "structure_is_from": "the Materials Project"}, {"formula": "C", "share_of_atoms": 0.4}, {"formula": "NH4Br", "space_group": "P-43m", "share_of_atoms": 0.171, "formation_energy_eV_per_atom": -0.6, "structure_is_from": "the Materials Project"}], "energy_above_that_mixture_meV_per_atom": 320}, "measured": ["Measured at 150 K: a = 9.979 Å, b = 7.093 Å, c = 11.038 Å and β = 115.73° (Hsieh et al., The Journal of organic chemistry, 2017; COD 4033097). The relaxed volume is 3.2% smaller. In the measured cell, the relaxed fractional coordinates put every atom but H within 0.12 Å of its measured place, and every H within 0.21 Å. A measured place of H is often rough, above all where it was found with X-rays, which hardly see H and put it too near the atom that it is bonded to."], "notes_on_the_results": {"notes": ["DFT reaches this structure both by itself and after a learned potential has taken the relaxation's first steps. No distortion of lower symmetry was looked for, except any that an order of spins or orbitals brings, so the crystal may be unstable against one.", "The strongest bonds, judged by their lengths, form separate C₁₄H₁₄O₅NBr groups, and the shortest contact between those is H–O at 2.01 Å. Between atoms other than H it is O–O at 2.94 Å.", "No moments survive from a start with parallel spins.", "The band gap is direct, at the zone-boundary point k = (0.5, 0, 0). The conduction bands are as low at Γ, to within 0.01 eV. Here k is in the reciprocal axes of the conventional cell.", "In our tests on crystals of molecules, so narrow a gap in r²SCAN+rVV10 was typically 25 to 40% narrower than HSE06's, which may itself be too narrow."]}, "run_times": {"relaxation_and_ground_state": ["The learned potential PET-MAD, first guess at the structure, which DFT may not use (70 atoms): 85 s on 4 vCPUs (AMD EPYC).", "r²SCAN+rVV10 single point, 2 runs (70 atoms, 18 k-points, spin-polarised): 18 to 34 s each on 16 vCPUs.", "r²SCAN+rVV10 relaxation, 3 runs (70 atoms): from 47 s (12 k-points, 10 steps) to 85 s (18 k-points, 14 steps) on 16 vCPUs, summing to 3.0 min.", "r²SCAN+rVV10 single point with band energies, 2 runs (70 atoms, 18 k-points): 17 s (bands at 23 k-points) and 25 s (bands at 57 k-points) on 16 vCPUs (AMD EPYC).", "Together these used 79 vCPU-minutes."]}}